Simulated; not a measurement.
{"formula": "GdEr4Al15", "space_group": "R-3m", "property": "magnetic ground state among collinear orders", "method": {"name": "r²SCAN", "program": "our DFT code", "known_error": "On compounds whose moments are Gd's in our tests, it told rightly whether a magnet has a net moment or is an antiferromagnet in 74 of 88, and gave a net moment to 14 of the 68 antiferromagnets. Its competing phases and elements may have used one too. Put on one zero, their energies agreed within 0.13 meV per atom in nine of ten, but about one magnetic run in fifty ended in another state."}, "notes": ["The moments are spins alone, and a site's is that within a sphere whose radius is about 0.4 of its atom's shortest bond.", "Er is calculated as trivalent, with its 4f electrons held in the core, so their moment and levels are left out. Its PAW file is pslibrary's, regenerated with an added f projector that was set by agreement with VASP.", "r²SCAN can choose the wrong magnetic order in a metal."], "caution": "Some of these results are doubtful; see the notes after them.", "values": {"magnetic_order_without_the_4f_moments_of_Er": "antiferromagnetic", "kind_of_order_is_decided_in_this_method": true, "net_moment_without_the_4f_moments_of_Er_μB_per_formula_unit": 0.0, "site_moments_without_the_4f_moments_of_Er_μB": {"Gd": [7.13, -7.13]}, "list_of_orders": [{"order": "the ground state's order (spins opposed in 2/3 of the Gd–Gd pairs at 6.05 Å and 2/3 at 12.38 Å)", "energy_meV_per_magnetic_atom": -13.3}, {"order": "spins opposed in 2/3 of the Gd–Gd pairs at 6.05 Å and 1/3 at 12.38 Å", "energy_meV_per_magnetic_atom": -12.6}, {"order": "parallel spins", "energy_meV_per_magnetic_atom": 0}, {"order": "spins opposed in none of the Gd–Gd pairs at 6.05 Å and all at 12.38 Å", "energy_meV_per_magnetic_atom": 0.7}]}, "structure": {"cell": {"a": 6.054, "c": 35.626}, "sites": [["Gd", "3a", 0, 0, 0], ["Er", "6c", 0, 0, 0.1311], ["Er", "6c", 0, 0, 0.4001], ["Al", "9e", 0.5, 0, 0], ["Al", "18h", 0.1492, 0.8508, 0.7332], ["Al", "18h", 0.1639, 0.8361, 0.1998]], "relaxed_in": "r²SCAN", "starting_structure": "a calculated one from the Materials Project"}, "ground_state": {"method": "r²SCAN", "program": "our DFT code", "energy_above_hull_meV_per_atom": 2}, "notes_on_the_results": {"notes": ["By their coarse meshes of k-points, the list's energies can be several meV off.", "Spins are opposed in 2/3 of the Gd–Gd pairs at 6.05 Å. The spins form alternating (012) layers, 5.0 Å apart. With its spins parallel, the net moment is 7.02 μB per formula unit, which counts the spin outside the spheres too.", "This is the lowest state found from four collinear starts. The list's distances and energies, per Gd, are from rougher runs with fewer k-points, on the structure relaxed from parallel spins. With the full k-points, and relaxed only where that promised a gain, this state lies 13.2 meV per Gd below parallel spins. Relaxing this order promised next to no gain, so its structure is the one to which the parallel start relaxed.", "By our own fit to the orders' energies, the Gd–Gd pairs at 6.05 Å favour opposed spins, yet this order has 1/3 of them parallel. So a non-collinear order, which this search leaves out, is likely to be lower."]}}